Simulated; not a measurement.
{"formula": "Ru", "space_group": "P6_3/mmc", "property": "relaxed structure and ground state", "method": {"name": "PBE0", "program": "dft", "in_general": "The crystal is relaxed with density functional theory in a plane-wave PAW code, using PBE0, a hybrid functional with a quarter of exact exchange, with spin. DFT starts from a learned potential's guess (PET-MAD or PET-OMat) where that lies near the starting structure, and from the starting structure too where the guess goes far. A few collinear magnetic orders are tried wherever a moment survives, and the relaxation keeps the starting symmetry unless such an order lowers it. All this is at 0 K, for perfectly ordered crystals, without zero-point energy, spin–orbit coupling, a Hubbard U or long-range dispersion forces. Here r²SCAN relaxes each crystal first and searches its magnetic orders. PBE0 then relaxes it again on a coarser k-mesh, and its energy is corrected to the usual mesh by the change that r²SCAN shows between the two. In HSE06, where we tested it, that leaves an error of about 2 meV per atom in an insulator, and up to 20 in a metal. Where both functionals give a crystal no moments and a gap of over 0.15 eV, and r²SCAN shows that the coarser mesh displaces its structure, that is corrected in the same way."}, "notes": ["PBE0 began from r²SCAN's result, and ran on a coarser k-mesh. Its energy is corrected to the usual mesh by the change that r²SCAN shows between the two, which in a metal leaves it uncertain by 5 to 20 meV per atom."], "values": {"volume_Å3_per_atom": 13.2, "density_g_per_cm3": 12.72, "formation_energy_eV_per_atom": 0.0, "band_gap_eV": 0.0, "magnetic_order": "none"}, "structure": {"cell": {"a": 2.684, "c": 4.23}, "sites": [["Ru", "2c", "1/3", "2/3", 0.25]], "relaxed_in": "PBE0", "starting_structure": "a measured one from the Crystallography Open Database", "before_relaxation": {"space_group": "P6_3/mmc", "cell": {"a": 2.706, "c": 4.282}, "sites": [["Ru", "2c", "1/3", "2/3", 0.25]]}}, "measured": ["Measured at an unlisted temperature: a = 2.706 Å and c = 4.282 Å (Zapiski Vserossijskogo Mineralogicheskogo Obshchestva 127, 41, 1998; COD 9017842). The relaxed volume is 2.8% smaller."], "notes_on_the_results": {"notes": ["Relaxed Ru: space group P6_3/mmc, 2 atoms in the primitive cell, 13.20 Å³ per atom, 12.72 g/cm³", "Neighbours: Ru has 12 Ru (6 at 2.62 and 6 at 2.68 Å) [anticuboctahedron].", "Formation energy: 0.000 eV per atom, from hcp Ru (space group P6_3/mmc).", "Magnetism: no moments. No lower state with moments came from a search in r²SCAN, or from a start with high spins in PBE0.", "r²SCAN had relaxed the crystal to 13.49 Å³ per atom.", "Band gap (PBE0): none, so it is a metal."]}, "run_times": {"this_calculation": ["r²SCAN single point, 5 runs (2 atoms): from 4 s (486 k-points, spin-polarised) to 10 s (10,000 k-points) on 4 vCPUs (Intel Xeon), summing to 30 s.", "r²SCAN relaxation, 2 runs (2 atoms): 10 s (3,888 k-points, 5 steps) and 12 s (9,216 k-points, 4 steps) on 4 vCPUs (Intel Xeon).", "PBE0 single point, 3 runs (2 atoms, 2,025 k-points): from 50 s to 2.4 min (spin-polarised) on 16 vCPUs, summing to 4.2 min.", "PBE0 relaxation (2 atoms, 2,025 k-points, 5 steps): 2.6 min on 16 vCPUs (Intel Xeon).", "Together these used 1.9 vCPU-hours."]}}